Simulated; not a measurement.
{"formula": "BaSrTi2O6", "space_group": "P4/mmm", "property": "large polarons", "method": {"name": "r²SCAN, by Fröhlich's model and Feynman's solution of it, from the band masses, the Born charges and the vibrations at Γ", "program": "dft", "known_error": "In our tests on six simple semiconductors and halides, the electrons' coupling lay within 20% of the value that follows from measurements in five (listed by Devreese, arXiv:cond-mat/0004497) and was half of it in CuCl (whose measured phonon we took from memory), and holes, edges of d or f bands and compounds of Pb, Bi or Po weren't tested."}, "notes": ["Masses are in electron masses, at the polar phonons' energy from each band edge, and α is the Fröhlich coupling. The model leaves out short-range forces, which can trap a carrier whatever its α.", "The remaining notes are on the crystal's structure and ground state.", "The gap in r²SCAN is typically 20 to 30% too narrow, by our tests."], "caution": "Some of these results are doubtful; see the notes after them.", "structure": {"cell": {"a": 3.951, "c": 7.899}, "sites": [["Ba", "1a", 0, 0, 0], ["Sr", "1b", 0, 0, 0.5], ["Ti", "2h", 0.5, 0.5, 0.2551], ["O", "1c", 0.5, 0.5, 0], ["O", "1d", 0.5, 0.5, 0.5], ["O", "4i", 0, 0.5, 0.2583]], "relaxed_in": "r²SCAN", "starting_structure": "a calculated one from the Alexandria database"}, "values": {"electron_frohlich_coupling": null, "electron_polaron_binding_meV": null, "electron_polaron_mass_m_e": null, "hole_frohlich_coupling": null, "hole_polaron_binding_meV": null, "hole_polaron_mass_m_e": null, "mean_longitudinal_polar_phonon_meV": null}, "ground_state": {"method": "r²SCAN", "program": "dft", "energy_above_hull_meV_per_atom": 5, "magnetic_order": "none"}, "notes_on_the_results": {"notes": ["A vibration at Γ is imaginary, at 165i cm⁻¹, so the crystal would distort. That vibration's kinetic energy is 57% O and 42% Ti.", "ε∞ is 5.84. What follows is for the undistorted crystal, and leaves out any vibration that stays imaginary with the long wave's own field. By the others, 1/ε∞ − 1/ε₀, as a mean over directions, is 0.182, which is over 1/ε∞, as it can be only in an unstable crystal. The longitudinal polar modes that screen most lie between 58 and 95 meV. Of all this, only ε∞ counts as a value.", "Electrons, at Γ: the conductivity mass is 0.76, and α uses ⟨√m⟩² = 0.79, over 3 bands. Summed over the polar modes, α is 2.07, and with a mean phonon of 84 meV the length √(ħ/2mω) is 7.6 Å. The polaron is bound by 178 meV, and its mass is 1.1. The bands' mixing, which is left out, would make the polaron heavier. By direction and band, the masses run from about 0.43 to 3.5 or more, so one mass stands for them only roughly. None of these numbers for the electrons counts as a value, since the crystal would distort.", "Holes, at M: the conductivity mass is 0.51, and α uses ⟨√m⟩² = 1.9, over 3 bands. Summed over the polar modes, α is 3.24, and with a mean phonon of 84 meV the length √(ħ/2mω) is 4.9 Å. That is only a few atomic spacings, so the model's values are rough, and the carrier may well trap itself and hop. The polaron is bound by 283 meV, and its mass is 0.67. With the band's anisotropy, the coupling is taken to add to the polaron's mass as α = 1.49 would in a round band. The bands' mixing, which is left out, would make the polaron heavier. By direction and band, the masses run from about 0.81 to 9.7 or more, so one mass stands for them only roughly. None of these numbers for the holes counts as a value, since the crystal would distort, and since in some directions their band turns back short of the energy at which its mass is fitted, which can make the conductivity mass several times too light."]}, "run_times": {"this_property": ["r²SCAN DFPT Γ-point phonons, permittivity and Born charges with their ground state (10 atoms, 128 k-points, 128-point k-mesh for the density and further k-points of its own for the field's response): 18 s on 16 vCPUs (AMD EPYC).", "r²SCAN single point with band energies, 2 runs (10 atoms, 64 k-points, bands at 49 k-points): 7 to 9 s each on 4 vCPUs (AMD EPYC).", "Together these used 5.9 vCPU-minutes."]}}